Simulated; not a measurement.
{"what": "Modifying a surface, as before an etch: OH replaced by F, on a rearranged form of amorphous InGaZnO₄ with OH", "coverage": "2 exchanges in the cell, which is 1.7 per nm²", "series": "The coverage changes, through 1, 2, 4, 6 and 8 in the cell.", "method": "Plane-wave PAW DFT in our DFT code, with a smooth cutoff centred on 570 eV, a Γ-centred 2×2 mesh, a dipole correction, and Gaussian smearing of 0.02 eV, extrapolated to zero. Slabs and gases were relaxed in r²SCAN+rVV10. RPBE, rev-vdW-DF2 and HSE06 are single points on the r²SCAN+rVV10 structures and lattice, and of those only rev-vdW-DF2 has dispersion. The cell keeps the untreated lattice, so a modified layer can be strained. Energies have no zero-point, thermal or spin–orbit terms, and none is a barrier. Each slab's energy had a search for lower electronic states, spin-polarised ones included (a lighter one in HSE06). Each gas is the lowest of a few shapes, in each functional's own lowest spin, which needn't be the measured ground state.", "starting_surface": "Ga₁₂In₁₂Zn₁₂H₁₄O₅₅, over 116.4 Å². The slab was cut from a glass that the learned potential PET-MAD-S 1.6 quenched from the melt, and that r²SCAN+rVV10 relaxed to zero stress. Its lower part is held, and carries three split water molecules. That potential placed the water, and annealed the slab, and r²SCAN+rVV10 then chose among several forms. This is one patch of 1.2 nm² of one glass, whose sites differ from each other and from other patches'. All that, and any count in its name, describes the surface as it was first made. A further search with nothing added, on learned potentials and then in DFT, found a rearranged form, which is the start here. Its energy against the first, in eV a cell, is -0.44 in r²SCAN+rVV10, -0.20 in RPBE and -0.43 in rev-vdW-DF2. Back bonds broken: 3 Ga–O, 2 In–O and 1 Zn–O. New ones: 2 In–O, 1 Ga–O and 1 Zn–O. A real surface needn't have this form.", "search": "Basin hopping with short anneals, on the learned potentials PET-MAD-XS and PET-MAD-S (1.6), which have no spin, tried 5,055 structures, with the added atoms on the surface, in its bonds and beneath it. The lowest from a search that began on the surface as it was first made was a start and a candidate too. The lowest structures with other added elements were also tried here, first on a learned potential. The surface's own atoms could move, but none was added or lost beyond the exchange, which fixes only the net composition. A structure didn't count if a molecule had come off (but for a hydride that hydrogen bonds hold), if two like added atoms had bonded, if one lay among the held atoms, or if it stood over 6 Å above the starting top. DFT calculated 17 of them and relaxed 15, with PET-MAD-S choosing the optimiser's steps. The lowest in this cell needn't be the real surface's form, nor one that it can reach.", "known_errors": "This surface's values haven't been checked against measurements. On elemental metals, r²SCAN+rVV10 overbound 14 measured adatoms by a mean 12% of their bonds (0.41 eV), and RPBE erred by 5%. Against nine measured enthalpies of reactions among main-group gases, the bare electronic energies were off by a mean 2% (0.16 eV) in r²SCAN+rVV10, 8% in RPBE, 5% in rev-vdW-DF2 and 2% in HSE06. Against four of tungsten's fluorides, which also lack spin–orbit coupling, r²SCAN+rVV10 overbound by a mean 7% (0.9 eV). Removal energies haven't been checked against measurements, and aren't etch rates. They can jump by several eV between coverages, with how well the hole heals. Of about 1,600 whose remaining atoms another calculation also reached, a fifth were over 10% lower with the rest in its lowest known form. RPBE's removal energies can be far below the others'. In one test each on Si, TiN and HfO₂, relaxing the slabs in RPBE at its own volume raised them by 1, 5 and 19% (up to 0.65 eV), which closed under a fifth of that difference. A second search, twice as hard and from another seed, ended over 0.05 eV a cell above or below the first in 3 of 78 plain overlayers, and in 33 of 76 rebuilt layers. Those 33 differed by a median 3% of the mean reaction energy (0.04 eV), and four by over 10%. On the same structures and one k-point, VASP differed from our DFT code by a mean 0.7% in both 173 reaction energies (0.01 eV) and 100 removal energies (0.03 eV).", "lowest_structure_in_r²SCAN+rVV10": "The added atoms lie on the surface, and break none of its back bonds.", "reaction_energies_eV (negative is downhill)": [{"reaction": "OH(surface) + HF(g) → F(surface) + H₂O(g)", "mean_from_the_starting_surface": {"r²SCAN+rVV10": -0.34, "RPBE": -0.52, "rev-vdW-DF2": -0.37, "HSE06": -0.42}, "methods_on_its_sign": "they agree", "mean_from_1_to_2_in_the_cell": {"r²SCAN+rVV10": -0.31, "RPBE": -0.56, "rev-vdW-DF2": -0.38, "HSE06": -0.39}}, {"reaction": "OH(surface) + 1/2 F₂(g) → F(surface) + 1/2 O₂(g) + 1/2 H₂(g)", "mean_from_the_starting_surface": {"r²SCAN+rVV10": -0.67, "RPBE": -0.86, "rev-vdW-DF2": -0.65, "HSE06": -0.71}, "methods_on_its_sign": "they agree"}], "taking_off_an_atom": {"about": "The energy to take one atom of the surface into the gas, alone or with ligands from within 5 Å. PET-MAD-S ranked up to 12 unlike atoms that have enough within that reach, mostly with only their own and the nearest others, and DFT relaxed what the easiest of those left behind. That had no further search, so each value is an upper bound on its reaction's energy in this cell. A lone atom was taken from a modified site. Bonds and moves are net changes, since a like atom can drop into the hole. Only these products were tried.", "from_this_surface": [{"leaves_as": "ZnF₂(g)", "its_unpaired_electrons_in_r²SCAN+rVV10": 0, "energy_eV": {"r²SCAN+rVV10": 4.94, "RPBE": 3.37, "rev-vdW-DF2": 4.3, "HSE06": 4.26}, "methods_on_the_sign": "they agree", "bonds_cut": {"Zn–O": 4, "Ga–F": 1, "In–F": 1}, "net_bonds_gained_by_the_rest": {"In–O": 1}, "its_ligands": "It had none of its 2 ligands, and took 2 from other atoms.", "atoms_tried": 4, "largest_move_of_the_rest_Å": 2.27, "with_the_rest_in_its_lowest_known_form": {"about": "Another calculation reached a lower structure of the remaining atoms, by taking ZnBr₂ off the surface with OH replaced by Br (2 in the cell), in another structure of that surface. Getting there from this one may take several hops, which weren't calculated.", "energy_eV": {"r²SCAN+rVV10": 3.98, "RPBE": 2.51, "rev-vdW-DF2": 3.42, "HSE06": 3.19}}}]}, "the_modified_layer": {"about": "All in r²SCAN+rVV10, as means over each group. For the surface's own atoms, two numbers are the values before and after the modification. Bonds are judged by distance. A back bond joins two of the starting surface's atoms, other than H and terminal groups, and counts as broken once it's 25% longer or another atom has gone into it. ICOHP (more negative for a stronger covalent bond, and not a bond energy) and the bond order ICOBI come from our DFT code's own, still provisional projection, and compare only between bonds of the same elements. Bader's charges are left out where their basins are in doubt. Löwdin's depend on the projection, and show only trends.", "added_atoms": [{"atoms": "1 F, bonded to 1 Ga", "height_over_those_Å": 1.09, "Bader_charge_e": -0.76, "Löwdin_charge_e": -0.52, "F–Ga": {"length_Å": 1.771, "ICOHP_eV": -6.81, "ICOBI": 0.64}}, {"atoms": "1 F, bonded to 1 In", "height_over_those_Å": 1.35, "Bader_charge_e": -0.77, "Löwdin_charge_e": -0.59, "F–In": {"length_Å": 2.004, "ICOHP_eV": -5.09, "ICOBI": 0.52}}], "lowest_and_highest_added_atom_over_the_starting_top_Å": [-1.44, -0.75], "mean_distance_to_the_nearest_like_added_atom_Å": {"F": 3.85}, "the_surface's_atoms": [{"atoms": "1 Ga, bonded to 1 F of the added atoms", "rise_Å": -0.02, "Bader_charge_e": [1.96, 2.0], "change_of_Löwdin_charge_e": 0.07, "back_bonds_an_atom": {"before": 3.0, "kept": 3.0}, "kept_back_bonds": {"to": "O", "length_Å": [1.857, 1.849], "ICOHP_eV": [-6.12, -6.24], "ICOBI": [0.635, 0.651]}}, {"atoms": "1 In, bonded to 1 F of the added atoms", "rise_Å": 0.1, "Bader_charge_e": [1.98, 2.02], "change_of_Löwdin_charge_e": 0.05, "back_bonds_an_atom": {"before": 6.0, "kept": 5.0, "lost_in_the_exchange": 1.0}, "kept_back_bonds": {"to": "O", "length_Å": [2.209, 2.214], "ICOHP_eV": [-3.2, -3.15], "ICOBI": [0.38, 0.375]}}], "broken_back_bonds_in_the_cell": 0}, "levels_eV": {"about": "The edges are the highest filled and lowest empty levels on the mesh, from the vacuum over the top face. The whole slab's are often states of its untreated back, so the upper half's take only levels with a third or more of their weight above about the starting slab's middle, and can jump by 1 eV or more as a level crosses that share. They are a thin slab's, which may be surface states, and aren't the bulk's ionisation energy or electron affinity.", "edges": {"r²SCAN+rVV10": {"before": {"whole_slab": [-6.23, -4.21], "upper_half": [-6.33, -4.21]}, "after": {"whole_slab": [-6.77, -4.75], "upper_half": [-7.11, -4.75]}}, "HSE06": {"before": {"whole_slab": [-6.98, -3.91], "upper_half": [-7.24, -3.91]}, "after": {"whole_slab": [-7.53, -4.46], "upper_half": [-7.96, -4.46]}}}, "rise_of_the_vacuum_level_over_the_held_atoms'_potential": {"r²SCAN+rVV10": 0.53, "RPBE": 0.51, "rev-vdW-DF2": 0.52, "HSE06": 0.55}}, "other_structures": {"others_that_r²SCAN+rVV10_relaxed_to_within_0.01_to_0.2_eV_a_cell": 6, "some_with_other_sites_or_bonds (which needn't be the next lowest)": [{"r²SCAN+rVV10_energy_above_this_one_eV_a_cell": 0.16, "added_atoms": "1 F bonded to 1 In and 1 Zn; 1 F bonded to 2 Zn. Broken bonds of the surface's own: 0."}, {"r²SCAN+rVV10_energy_above_this_one_eV_a_cell": 0.33, "added_atoms": "1 F bonded to 1 Ga; 1 F bonded to 1 In. Broken bonds of the surface's own: 4. New ones: 5."}]}, "structure": {"about": "Relaxed in r²SCAN+rVV10, in Cartesian Å, and without its 68 deepest atoms.", "cell": [[10.829, 0.0, 0.0], [0.318, 10.751, 0.0], [0.0, 0.0, 32.0]], "added": ["F 2.26 1.10 13.21", "F 5.95 10.13 12.51"], "others": ["H 0.62 4.26 13.79", "H 0.31 10.32 13.78", "O 10.33 10.08 13.31", "H 4.19 3.74 13.10", "O 0.53 3.89 12.90", "O 10.25 6.50 12.78", "H 9.76 2.97 12.77", "O 7.24 5.10 12.70", "H 3.75 9.68 12.44", "O 8.97 2.51 12.41", "Zn 10.27 8.39 12.38", "Ga 8.46 6.33 12.27", "O 3.73 3.78 12.25", "Zn 9.49 0.65 12.01", "O 8.30 8.11 11.92", "In 1.96 2.55 11.86", "O 3.20 9.16 11.84", "Ga 7.84 3.77 11.63", "Ga 0.17 5.22 11.53", "Ga 7.18 9.46 11.42", "O 0.44 1.13 11.15", "Zn 1.76 10.18 11.04", "O 6.45 2.80 10.87", "O 9.19 5.07 10.86", "O 8.02 0.04 10.85", "O 1.39 6.45 10.78", "Ga 4.69 3.30 10.70", "O 11.09 8.93 10.68", "H 1.08 7.38 10.64", "O 1.08 3.90 10.37", "O 3.50 1.93 10.32", "Zn 4.17 8.68 10.26", "O 6.12 8.58 10.16"]}, "run_times": ["r²SCAN+rVV10 relaxation of the starting surface in our DFT code, with other functionals' single points, 2 runs (105 atoms): 732 to 1,729 s each on 16 vCPUs (AMD EPYC, Intel Xeon).", "r²SCAN+rVV10 relaxations of a gas in our DFT code, with other functionals' single points, 6 runs (2 to 3 atoms): 29 to 1,851 s each on 8 vCPUs (AMD EPYC, Intel Xeon).", "r²SCAN+rVV10 relaxations with the treatment undone, in our DFT code (105 atoms): 825 s on 16 vCPUs (AMD EPYC).", "HSE06 single points in our DFT code, from r²SCAN+rVV10's states, 2 runs (103 to 105 atoms): 1,409 to 3,859 s each on 32 vCPUs (AMD EPYC 9755, Intel Xeon).", "basin hopping on the learned potentials PET-MAD-XS and PET-MAD-S (1.6), 2 runs (103 atoms): 1,369 to 1,558 s each on 16 vCPUs (AMD EPYC).", "r²SCAN+rVV10 relaxations of a coverage's candidates in our DFT code, with other functionals' single points (103 atoms): 10,128 s on 16 vCPUs (Intel Xeon).", "relaxations with a learned potential, and not DFT (103 atoms): 2 s on one shared H100.", "r²SCAN+rVV10 relaxations of the surfaces that products leave behind, in our DFT code, with other functionals' single points (100 atoms): 607 s on 16 vCPUs (AMD EPYC)."]}